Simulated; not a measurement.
{"formula": "V4CrFe", "space_group": "P4/mmm", "property": "magnetic ordering temperature, exchange couplings and magnons", "method": {"name": "r²SCAN linear response, with a classical Monte Carlo", "program": "The DFT code and UppASD 6.0.2"}, "notes": ["The spins are turned slightly, with all the electrons free to relax, and the energy is mapped on E = −Σ J e·e over pairs of unit vectors, so a positive J favours parallel spins.", "The model leaves out anisotropy, which can hold a collinear order against a small gain.", "The Curie–Weiss temperature is much rougher than an ordering temperature, and can have the wrong sign where couplings compete.", "A coupling's neighbours are the number of such pairs that an atom of its first site has, on average.", "An element's sites are numbered as they come in the structure.", "The remaining notes are on the crystal's structure and ground state.", "r²SCAN puts the magnetic metals Cr, Fe and Co too low in energy beside many of their compounds, so one that has been made can seem unstable, most of all where that element is among its competing phases.", "r²SCAN can give a metal moments that are too large, or that the real one lacks, and can choose the wrong order."], "caution": "The crystal's structure or ground state is in some doubt; see the notes after the results.", "structure": {"cell": {"a": 2.927, "c": 8.83}, "sites": [["V", "2g", 0, 0, 0.3371], ["V", "2h", 0.5, 0.5, 0.1621], ["Cr", "1a", 0, 0, 0], ["Fe", "1d", 0.5, 0.5, 0.5]], "relaxed_in": "r²SCAN", "starting_structure": "a calculated one from the Alexandria database"}, "values": {"curie_temperature_K": null, "mean_field_temperature_K": null, "curie_weiss_temperature_K": -2090, "model_keeps_the_order": false, "magnon_bandwidth_meV": null, "mean_spins_with_what_they_induce_μB": {"V1": 1.01, "V2": 0.56, "Cr": 1.02, "Fe": 1.71}, "chief_couplings": [{"pair": "V2–Cr", "distance_Å": 2.52, "neighbours": 4, "spins": "opposed", "J_meV": -25.8}, {"pair": "V1–Fe", "distance_Å": 2.52, "neighbours": 4, "spins": "opposed", "J_meV": -49.6}, {"pair": "V1–Fe", "distance_Å": 4.85, "neighbours": 8, "spins": "opposed", "J_meV": -9.2}, {"pair": "V1–V2", "distance_Å": 2.58, "neighbours": 4, "spins": "opposed", "J_meV": -14.5}, {"pair": "V2–V2", "distance_Å": 2.86, "neighbours": 1, "spins": "parallel", "J_meV": -4.3}, {"pair": "V1–V1", "distance_Å": 2.88, "neighbours": 1, "spins": "parallel", "J_meV": 2.5}, {"pair": "V1–V1", "distance_Å": 2.93, "neighbours": 4, "spins": "parallel", "J_meV": -23.5}, {"pair": "Cr–Fe", "distance_Å": 4.88, "neighbours": 8, "spins": "opposed", "J_meV": -7.8}, {"pair": "Fe–Fe", "distance_Å": 4.14, "neighbours": 4, "spins": "parallel", "J_meV": -17.1}]}, "ground_state": {"method": "r²SCAN", "program": "dft", "energy_above_hull_meV_per_atom": 8, "magnetic_order": "ferrimagnetic", "kind_of_order_is_decided_in_this_method": false}, "notes_on_the_results": {"notes": ["In this calculation it is a metal.", "All of one atom's couplings add up to: V1 +177, V2 +74.2, Cr +184, Fe +453 meV. In such a sum each counts as positive where it favours this order. The model fades them out between 12 and 24 Å, and each sum is of the faded ones, though the chief couplings are given whole. Couplings that aren't listed change these sums markedly. In the model, parallel spins lie 332 meV per spin above this order, with the structure held.", "Cooled in UppASD, the model ends in a spiral or canted state, 1.4 meV per spin below this order. That gain is 1.5% of the cooled state's energy. In that state the V1–V2 pairs at 2.58 Å that are opposed in this order have a mean cosine of −0.41, and the Cr–Fe pairs at 4.88 Å that are opposed in this order have a mean cosine of 0.00.", "In a classical Monte Carlo (UppASD) the cooled state orders at 740 K, against 1160 K in mean field. Since that state isn't the collinear order that was calculated, neither of its temperatures is given as a value. Couplings from small turns may not hold so far from the calculated order, so they suggest only that turning some spins would lower it. Pairs with the small moments of V1, V2 and Cr carry 95% of the couplings. Such moments change their size as they turn, which the model leaves out, so the temperatures are rough. In a ferrimagnet the Curie–Weiss temperature describes only the susceptibility far above the transition, and says little about the transition itself.", "The response is on a k-mesh of 1,152 points, with a smearing of 0.1 eV.", "A metal's distant couplings converge slowly. In our test on 142 metals of up to 16 atoms, by the force theorem, a k-mesh 1.5 times as fine, with the couplings faded out by 36 Å, changed the mean-field temperature by a median 1%. It changed those stiffnesses and magnon speeds that we would give as values by a median 3%, and one in ten by over 14%, and it reversed the order's stability against small turns in 9 of the metals.", "The remaining notes are on the crystal's structure and ground state.", "Another structure of this formula, one built by analogy with a form of V₄MnFe, in space group C2/m, lies 7 meV per atom below the crystal."]}, "run_times": {"this_property": ["r²SCAN single point (6 atoms, 243 k-points, spin-polarised, light settings): 14 s on 4 vCPUs (Intel Xeon).", "r²SCAN single point with exchange couplings (6 atoms, 1,152 k-points, spin-polarised): 5.8 min on 8 vCPUs (Intel Xeon).", "UppASD, classical Heisenberg Monte Carlo temperature scan with the model's ground state (6 spins and 13,908 couplings per cell, supercells of some thousands of spins): 35 min on 4 vCPUs (Intel Xeon).", "Together these used 3.1 vCPU-hours."]}}